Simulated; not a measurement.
{"formula": "Ba2CuAgSb2", "space_group": "P-6m2", "property": "Bader charges", "method": {"name": "r²SCAN+rVV10, with Bader's analysis of the density", "program": "our DFT code", "known_error": "In our tests on over 100 crystals, our DFT code's and VASP's mean charges of an element differed by 0.01 e in the median, and by about 0.3 e at most, in perchlorates, where our DFT code's match a calculation with all the electrons."}, "notes": ["Sites are numbered by element in the order of the structure's list, and are given only where an element's atoms differ by 0.05 e or more.", "A Bader charge is not an oxidation state: in a salt it's usually smaller, and in an alloy it also counts how the atoms share the space.", "Our own script averages the atoms' charges, and gives any maximum of the density on a bond between two like atoms of a non-metal or metalloid to those atoms.", "The values leave out spin–orbit coupling.", "The remaining notes are on the crystal's structure and ground state.", "With spin–orbit coupling a gap in r²SCAN+rVV10 is usually too narrow, so it needn't be nearer the real one than the gap without."], "caution": "The crystal's structure or ground state is in some doubt; see the notes after the results.", "structure": {"cell": {"a": 4.724, "c": 9.33}, "sites": [["Ba", "2g", 0, 0, 0.2481], ["Cu", "1c", "1/3", "2/3", 0], ["Ag", "1f", "2/3", "1/3", 0.5], ["Sb", "1d", "1/3", "2/3", 0.5], ["Sb", "1e", "2/3", "1/3", 0]], "relaxed_in": "r²SCAN+rVV10", "starting_structure": "a calculated one from the Open Quantum Materials Database"}, "values": {"mean_charges_e": {"Ba": 1.32, "Cu": -0.18, "Ag": -0.37, "Sb": -1.04}, "charges_of_unlike_sites_e": {"Sb1": -0.95, "Sb2": -1.13}, "mean_basin_volumes_Å3": {"Ba": 28.0, "Cu": 21.6, "Ag": 25.7, "Sb": 38.5}}, "ground_state": {"method": "r²SCAN+rVV10", "program": "our DFT code", "energy_above_hull_meV_per_atom": 18, "magnetic_order": "none"}, "notes_on_the_results": {"notes": ["The remaining notes are on the crystal's structure and ground state.", "In r²SCAN+rVV10, a gap as narrow as this crystal's is often half the real one, or less."]}, "run_times": {"this_property": ["Our DFT code, r²SCAN+rVV10 single point with Bader charges (6 atoms, 256 k-points): 19 s on 4 vCPUs (AMD EPYC)."]}}